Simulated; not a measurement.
{"formula": "Sr2YPaAs4", "space_group": "P2/m", "property": "refractive index and optical absorption", "method": {"name": "r²SCAN+rVV10 by independent particles, moved to HSE06's gap, without excitons, local fields, phonons or spin–orbit coupling", "program": "dft", "known_error": "In our tests on 54 crystals with direct gaps over 1.2 eV, it missed the refractive index measured below the gap by 3% on average, while Abbe numbers were about a quarter too high, and absorption near the edge was often only half the measured."}, "notes": ["If p, d or f levels of Pa form a band edge, spin–orbit coupling mixes them, which can brighten a weak or forbidden transition, though not one that parity forbids, and can shrink the spread between polarisations. r²SCAN+rVV10 misplaces the f levels of Pa, so the transitions from or to them are unreliable.", "The onsets share the error of HSE06's gap. In our three tests on gaps that end in an empty f level, HSE06 without spin–orbit coupling lay 0 to 1.1 eV above the measured optical gap.", "The remaining notes are on the crystal's structure and ground state.", "Few compounds of Pa have been made, so a missing competing phase is likelier than usual."], "caution": "Some of these results are doubtful; see the notes after them.", "values": {"refractive_index_at_long_wavelengths": 3.48, "electronic_permittivity": 12.1, "refractive_index_at_589_nm": 3.7, "refractive_index_at_589_nm_by_polarisation": {"at 33° from c": 3.11, "along b": 3.96, "at 14° from a": 3.96}, "birefringence_at_long_wavelengths": 0.283, "birefringence_at_589_nm": 0.846, "abbe_number": null, "onset_of_direct_absorption_at_1_per_μm_eV": 0.89, "onset_above_band_gap_eV": 0.15, "onset_of_direct_absorption_at_10_per_μm_eV": 1.49, "direct_absorption_at_589_nm_per_μm": 33, "efficiency_of_an_ideal_solar_cell_0.5_μm_thick_by_direct_absorption_percent": 21.5}, "structure": {"cell": {"a": 7.286, "b": 4.257, "c": 7.494, "beta": 108.93}, "sites": [["Sr", "1a", 0, 0, 0], ["Sr", "1e", 0.5, 0.5, 0], ["Y", "1f", 0, 0.5, 0.5], ["Pa", "1g", 0.5, 0, 0.5], ["As", "2m", 0.2496, 0, 0.7203], ["As", "2n", 0.2673, 0.5, 0.2817]], "relaxed_in": "r²SCAN+rVV10", "starting_structure": "a calculated one from the Alexandria database"}, "ground_state": {"method": "r²SCAN+rVV10", "program": "dft", "energy_above_hull_meV_per_atom": 8, "magnetic_order": "none"}, "notes_on_the_results": {"notes": ["Every transition is moved up by 0.11 eV, which makes the least direct gap 0.75 eV, as in HSE06. That is also its band gap, to within 0.02 eV.", "The transition across r²SCAN+rVV10's least direct gap, at Γ, is weak: its Kane energy 2|p|²/m is 0.27 eV, as a mean over polarisations. The first transition at that point whose mean Kane energy is 1 eV or more lies 0.67 eV higher.", "Some polarisation reaches 1 per μm at 0.85 eV, and at 1.38 eV all of them do, a spread of 0.53 eV. The first polarisation lies at 49° from c and the last at 18° from c, 67° apart.", "Up to 8 eV, the mean ε₂, smoothed by 0.1 eV, has peaks of 13 at 2.2 eV and 9.2 at 5.5 eV.", "Light of 589 nm lies above the direct gap, so the index there is the real part of a complex one, which we haven't tested and which can change fast with the wavelength. The mean index doesn't rise from 656 nm to 486, where it is 3.92 and 3.06, so it has no Abbe number.", "Sunlight (AM1.5G) offers 58.3 mA/cm² above the band gap of 0.74 eV, of which a film 500 nm thick on a mirror, with no reflection at its front, absorbs 50.8. With only the radiative loss of a perfect absorber with that gap, a film's efficiency would be 21.5%.", "Spin–orbit coupling, which is left out, narrows the least direct gap by 0.08 eV, and may move the onsets by as much.", "The remaining notes are on the crystal's structure and ground state.", "At its size, the gap in r²SCAN+rVV10 is typically 20 to 40% too narrow, by our tests, and can be under half the real one."]}, "run_times": {"this_property": ["HSE06 single point with band energies (8 atoms, 80 k-points, bands at 6 k-points): 3.5 min on 16 vCPUs (Intel Xeon).", "r²SCAN+rVV10 single point with independent-particle optics (8 atoms, 144 k-points, 72-point k-mesh for the optics, 119 bands, k·p interpolation between the k-points): 2.4 min on 4 vCPUs (Intel Xeon).", "r²SCAN+rVV10 single point with independent-particle optics (8 atoms, 144 k-points, 1 k-point for the optics, 40 empty bands): 59 s on 4 vCPUs (Intel Xeon).", "Together these used 70 vCPU-minutes."]}}